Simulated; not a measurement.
{"formula": "Mg2CrIr5B2", "space_group": "P4/mbm", "property": "electric field gradients and quadrupole couplings", "method": {"name": "r²SCAN", "program": "dft", "known_error": "These runs use the DFT code's usual PAW data, as the ground state did."}, "notes": ["The gradients are for atoms at rest. Vzz is the tensor's principal value of largest size. A coupling is the size of eQVzz/h, for the isotope's tabulated quadrupole moment Q (Stone, IAEA, INDC(NDS)-0833, 2021). A site's number counts its element's sites in the structure's order.", "Spin–orbit coupling is left out, which can move the gradients at and beside Ir. In our tests it moved some heavy elements' by next to nothing, and Bi's in Bi₂Se₃ by over half.", "The gradients are those of the magnetic state, whose order, uneven filling of the orbitals or slight distortion can give a site a gradient or an asymmetry that the structure's symmetry forbids. Where it makes a site's atoms differ, the largest is given. An NQR line leaves out the hyperfine field of that order, which would split it.", "The remaining notes are on the crystal's structure and ground state.", "r²SCAN can give a metal moments that are too large, or that the real one lacks, and can choose the wrong order."], "caution": "Some of these results are doubtful; see the notes after them.", "structure": {"cell": {"a": 9.431, "c": 2.91}, "sites": [["Mg", "4g", 0.1771, 0.6771, 0], ["Cr", "2a", 0, 0, 0], ["Ir", "2c", 0, 0.5, 0.5], ["Ir", "8j", 0.0711, 0.2155, 0.5], ["B", "4g", 0.3755, 0.8755, 0]], "relaxed_in": "r²SCAN", "starting_structure": "a calculated one from the Materials Project"}, "values": {"sites": {"Mg": {"Vzz_1e21_V_per_m2": -0.38, "asymmetry": 0.16, "isotope": "25Mg", "quadrupole_coupling_size_MHz": 1.84, "highest_NQR_line_MHz": 0.549}, "Cr": {"Vzz_1e21_V_per_m2": -2.3, "asymmetry": 0.0, "isotope": "53Cr", "quadrupole_coupling_size_MHz": 8.33, "highest_NQR_line_MHz": 4.17}, "Ir1": {"Vzz_1e21_V_per_m2": -12.1, "asymmetry": 0.11, "Vzz_axis": "at right angles to c", "isotope": "191Ir", "quadrupole_coupling_size_MHz": 240, "highest_NQR_line_MHz": 120}, "Ir2": {"Vzz_1e21_V_per_m2": -7.72, "asymmetry": 0.93, "Vzz_axis": "at right angles to c", "isotope": "191Ir", "quadrupole_coupling_size_MHz": 152, "highest_NQR_line_MHz": 86.4}, "B": {"Vzz_1e21_V_per_m2": 0.25, "asymmetry": 0.28, "isotope": "11B", "quadrupole_coupling_size_MHz": 0.247, "highest_NQR_line_MHz": 0.125}}}, "ground_state": {"method": "r²SCAN", "program": "dft", "energy_above_hull_meV_per_atom": 0, "magnetic_order": "antiferromagnetic"}, "notes_on_the_results": {"notes": ["At Ir1, a coarser mesh of k-points changes the gradient by 9%.", "At Ir2, a coarser mesh of k-points changes the gradient by 10%.", "By Löwdin's projections in the DFT code, Ir1's d orbitals hold 8.04 electrons, and dxy + dx²−y² − (dxz + dyz)/2 − dz² is +0.33, with z along the axis of Vzz; Ir2's d orbitals hold 8.09 electrons, and dxy + dx²−y² − (dxz + dyz)/2 − dz² is +0.24, with z along the axis of Vzz. These counts move charge from anions to cations, so they compare only between sites with like neighbours, and to about 0.03 electron. A positive imbalance makes Vzz more positive, but uneven p orbitals, which aren't counted, often outweigh it.", "The gradient at Ir1 and Ir2 is less sure than the known error says.", "At Mg, Cr and B, a coarser mesh of k-points may change the gradient by up to a quarter, or by 0.04 × 10²¹ V/m² where it is small.", "Where the asymmetry is near 1, Vzz's sign and axis say little."]}, "run_times": {"this_property": ["r²SCAN single point with electric field gradients (40 atoms, 192 k-points, spin-polarised): 1.8 min on 16 vCPUs (Intel Xeon).", "r²SCAN single point with electric field gradients on a coarser k-mesh as a check (40 atoms, 90 k-points, spin-polarised): 97 s on 16 vCPUs (Intel Xeon).", "r²SCAN single point (40 atoms, 180 k-points, spin-polarised): 2.1 min on 16 vCPUs (AMD EPYC).", "Together these used 89 vCPU-minutes."]}}